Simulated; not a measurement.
{"formula": "RuAsP", "space_group": "Pmn2_1", "property": "Seebeck coefficient against doping and temperature", "of": {"carriers": "electrons"}, "method": {"name": "Boltzmann equation at a constant relaxation time, on r²SCAN's bands with spin–orbit coupling", "program": "The DFT code and BoltzTraP2 26.3.1", "known_error": "In our tests on 18 doped crystals with gaps under 1 eV in r²SCAN, it missed 76 measured coefficients by 24 μV/K in the median, and nine in ten by under 100."}, "notes": ["BoltzTraP2 interpolated the bands from 397 k-points that symmetry leaves distinct, and misses further points near the edges by about 1 meV.", "The undoped values hang on the gap, and the coefficient above all on the assumption that electrons and holes have the same relaxation time. At 300 K they hold only for a perfect crystal, since a real one's defects can outnumber so few carriers.", "Each mass is that of one parabolic band with as many electrons and the same conductivity or Seebeck coefficient. Those are of the electrons alone, and count the undoped crystal's own among them.", "The values without an axis are for grains of all orientations side by side.", "While one sign of carrier conducts, the coefficient depends on how the relaxation time changes with energy, and not on its length. The second set of values has scattering in proportion to the density of states, which in doped crystals missed measurements by more, nearly always falling short, and sometimes had the wrong sign.", "Doping only moves the Fermi level in the static crystal's bands, which is crude at 10²¹ per cm³. Phonon drag and polarons are left out, and whether the crystal can be so doped or so heated isn't calculated."], "caution": "Some of these results are doubtful; see the notes after them.", "values": {"net_doping_per_cm3": [1e+18, 1e+19, 1e+20, 1e+21], "seebeck_coefficient_microvolt_per_K": {"300 K": [-518, -324, -150, -41], "600 K": [-215, -406, -232, -86], "900 K": [-28, -162, -278, -131]}, "seebeck_coefficient_with_scattering_by_density_of_states_microvolt_per_K": {"300 K": [-439, -248, -102, -20], "600 K": [-258, -346, -176, -39], "900 K": [-142, -218, -217, -62]}, "seebeck_coefficient_by_axis_microvolt_per_K": {"a": {"300 K": [-521, -327, -154, -44], "600 K": [-334, -417, -237, -92], "900 K": [-153, -258, -290, -140]}, "b": {"300 K": [-537, -342, -167, -48], "600 K": [76, -402, -253, -98], "900 K": [209, 56, -283, -144]}, "c": {"300 K": [-511, -317, -143, -35], "600 K": [-275, -398, -220, -75], "900 K": [-102, -212, -266, -116]}}, "conductivity_over_relaxation_time_1e18_per_ohm_m_s": {"300 K": [0.038, 0.38, 3.8, 34], "600 K": [0.092, 0.38, 3.6, 33], "900 K": [0.78, 0.87, 3.6, 33]}, "conductivity_over_relaxation_time_by_axis_1e18_per_ohm_m_s": {"a": {"300 K": [0.042, 0.42, 4.1, 40], "600 K": [0.091, 0.42, 4.1, 40], "900 K": [0.74, 0.89, 4.1, 40]}, "b": {"300 K": [0.015, 0.15, 1.6, 20], "600 K": [0.063, 0.18, 1.7, 20], "900 K": [0.67, 0.63, 1.9, 19]}, "c": {"300 K": [0.059, 0.59, 5.6, 42], "600 K": [0.12, 0.54, 5.1, 41], "900 K": [0.92, 1.1, 4.7, 39]}}, "undoped_seebeck_coefficient_microvolt_per_K": {"300 K": -78, "600 K": -16, "900 K": -11}, "undoped_seebeck_coefficient_with_scattering_by_density_of_states_microvolt_per_K": {"300 K": -71, "600 K": -112, "900 K": -131}, "undoped_seebeck_coefficient_by_axis_microvolt_per_K": {"a": {"300 K": -343, "600 K": -174, "900 K": -137}, "b": {"300 K": 444, "600 K": 286, "900 K": 225}, "c": {"300 K": -195, "600 K": -100, "900 K": -87}}, "undoped_conductivity_over_relaxation_time_1e18_per_ohm_m_s": {"300 K": 0.00028, "600 K": 0.083, "900 K": 0.77}, "undoped_conductivity_over_relaxation_time_by_axis_1e18_per_ohm_m_s": {"a": {"300 K": 0.00024, "600 K": 0.075, "900 K": 0.73}, "b": {"300 K": 0.00021, "600 K": 0.068, "900 K": 0.68}, "c": {"300 K": 0.00039, "600 K": 0.11, "900 K": 0.91}}, "undoped_carriers_of_each_sign_per_cm3": {"300 K": 3900000000000000.0, "600 K": 1.2e+18, "900 K": 1.2e+19}, "fermi_level_above_the_conduction_band_bottom_eV": {"300 K": [-0.08, -0.02, 0.06, 0.27], "600 K": [-0.2, -0.11, 0.02, 0.26], "900 K": [-0.21, -0.18, -0.03, 0.23]}, "conductivity_mass_in_electron_masses": {"300 K": [0.73, 0.73, 0.75, 0.83], "600 K": [0.76, 0.76, 0.77, 0.84], "900 K": [0.8, 0.8, 0.8, 0.87]}, "seebeck_mass_in_electron_masses": {"300 K": [1.2, 1.2, 1.3, 1.4], "600 K": [1.3, 1.3, 1.4, 1.5], "900 K": [1.4, 1.4, 1.5, 1.7]}, "highest_power_factor_over_relaxation_time_1e10_W_per_m_K2_s": {"300 K": 8.7, "600 K": 25, "900 K": 56}, "doping_at_that_power_factor_per_cm3": {"300 K": 2e+20, "600 K": 5e+20, "900 K": 1e+21}, "seebeck_coefficient_at_that_power_factor_microvolt_per_K": {"300 K": -124, "600 K": -124, "900 K": -131}, "gap_of_these_bands_eV": 0.46}, "structure": {"cell": {"a": 2.946, "b": 6.063, "c": 5.273}, "sites": [["Ru", "2a", 0, 0.236, 0], ["As", "2a", 0, 0.6229, 0.1542], ["P", "2a", 0, 0.8838, 0.8204]], "relaxed_in": "r²SCAN", "starting_structure": "a calculated one from the Open Quantum Materials Database"}, "ground_state": {"method": "r²SCAN", "program": "dft", "energy_above_hull_meV_per_atom": 6, "magnetic_order": "none"}, "notes_on_the_results": {"notes": ["The undoped crystal's own electrons and holes change the coefficient by 10 μV/K or more up to 10¹⁹ per cm³ at 600 K and up to 10²⁰ at 900 K, and the second set's often at heavier doping and lower temperature too. Those values hang on the gap, and on giving electrons and holes the same relaxation time. r²SCAN usually makes a gap too narrow. HSE06 gives these bands a gap of 0.95 eV.", "The bands have a gap of 0.46 eV, against a gap of 0.50 eV without spin–orbit coupling.", "Within 0.3 eV of their bottom, the conduction bands have minima at a point near k = (0.24, 0, 0) (2 valleys, in one spin–orbit branch) and at a point near k = (0.25, 0, 0) (2 valleys, in one spin–orbit branch, 0.03 eV higher). Here k is in the reciprocal axes of the conventional cell. Valleys with a barrier of under 15 meV between them count as one. Where the coupling parts the spins, a valley that is named for a point may lie beside it.", "The highest power factor is sought among the dopings of 10¹⁷ to 10²¹ per cm³ that give the coefficient the carriers' own sign, and leave the Fermi level within 0.5 eV of the gap. At 900 K it is still rising at one of those limits.", "The remaining notes are on the crystal's structure and ground state.", "In r²SCAN, a gap as narrow as this crystal's is often half the real one, or less."]}, "run_times": {"this_property": ["r²SCAN+SOC single point with band energies, 3 runs (6 atoms, 200 k-points): from 8 s (bands at 120 k-points) to 36 s (bands at 84 k-points) on 16 vCPUs, summing to 55 s.", "BoltzTraP2, band interpolation and Boltzmann transport (6 atoms, 12 bands, 397 irreducible k-points): 8 s on 4 vCPUs (Intel Xeon).", "BoltzTraP2, band interpolation and search for valleys (6 atoms, 12 bands, 397 irreducible k-points): 5 s on 4 vCPUs (Intel Xeon).", "Together these used 16 vCPU-minutes."]}}